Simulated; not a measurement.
{"formula": "Hf2V4Ge3C3", "space_group": "C2/c", "property": "Bader charges", "method": {"name": "r²SCAN, with Bader's analysis of the density", "program": "our DFT code", "known_error": "In our tests on over 100 crystals, our DFT code's and VASP's mean charges of an element differed by 0.01 e in the median, and by about 0.3 e at most, in perchlorates, where our DFT code's match a calculation with all the electrons."}, "notes": ["A Bader charge is not an oxidation state: in a salt it's usually smaller, and in an alloy it also counts how the atoms share the space.", "Our own script averages the atoms' charges, and gives any maximum of the density on a bond between two like atoms of a non-metal or metalloid to those atoms.", "Electrons between the atoms, as in an electride, count as an atom's unless the density has a maximum there.", "The values leave out spin–orbit coupling."], "structure": {"cell": {"a": 9.245, "b": 5.349, "c": 12.975, "beta": 104.03}, "sites": [["Hf", "8f", 0.0452, 0.0811, 0.8942], ["V", "8f", 0.1118, 0.4132, 0.0813], ["V", "8f", 0.2237, 0.4199, 0.4185], ["Ge", "4e", 0, 0.5161, 0.25], ["Ge", "8f", 0.2005, 0.1158, 0.2515], ["C", "4c", 0.25, 0.25, 0], ["C", "8f", 0.0853, 0.2557, 0.4997]], "relaxed_in": "r²SCAN", "starting_structure": "a calculated one from the Open Quantum Materials Database"}, "values": {"mean_charges_e": {"Hf": 1.75, "V": 1.25, "Ge": -0.92, "C": -1.92}, "mean_basin_volumes_Å3": {"Hf": 12.5, "V": 9.3, "Ge": 19.5, "C": 11.7}}, "ground_state": {"method": "r²SCAN", "program": "our DFT code", "energy_above_hull_meV_per_atom": 33, "magnetic_order": "none"}, "run_times": {"this_property": ["Our DFT code, r²SCAN single point with Bader charges (24 atoms, 288 k-points): 74 s on 16 vCPUs (Intel Xeon)."]}}